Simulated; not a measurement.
{"material": "Na(110) on YF₃(001) (β-YF₃ structure)", "family": "metal films on oxides and halides", "design": {"metal": "Na(110)", "substrate": "YF3(001)"}, "interface": "Na(110) on YF₃(001) (β-YF₃ structure)", "metal_structure": "bcc", "model": "A clean film on a clean face, at 0 K. It is strained to a common cell with at least six of its atoms to a layer, and never to a smaller one or a multiple of that, even where the two lattices match, so it usually meets the face at many different sites. The work of adhesion is the work to part them, or twice the metal's surface energy if that is less. The contact angle follows from it by the Young–Dupré equation.", "method": "r²SCAN+rVV10 with PAW at 450 eV, in the DFT code. The learned potential PET-MAD searched for the face's reconstruction and the film's placing, and DFT relaxed the lowest that it found, with the ceramic's lower half held and the film's outer layers rigid. There is no dipole correction. Each material's crystal and surface energy, and an insulator's band edges, were calculated once beforehand, and aren't among this design's timed runs.", "check_against_measurements": {"summary": "The work of adhesion was compared with published wetting, mostly read at second hand (Harding 1970, Ogino 1973, Li 1992, Gladkikh 2015, and others). Nearly all is of liquid drops, whose works were divided by 0.78, the median ratio of the liquids' measured tensions to the calculated surface energies. On 46 pairs, changes were 0.73 J/m² off, against 0.84 for predicting none, but changes of substrate alone were no better than predicting none, and Fe, Co and Ni on silica came out about 1 J/m² too low. So the least change is supported only for a change of metal. A single contact angle, fitted to all pairs, does better, at 0.60. Pairs that reacted in the laboratory were left out, though some are allowed here, such as Ti on MgO. The angle was not scored, and the height and the barrier are unchecked. Three pairs that were found later, on Y₂O₃ and BaTiO₃, were missed by 0.4 to 0.6 J/m², and leave those figures nearly as they are. Only 16 of the listed crystals were compared, so the rest are unchecked, as are films of Sb, Bi and compounds.", "properties": {"work of adhesion": {"bar": "missed, with an error in a change of 0.73 J/m² where at most 0.45 was allowed, and 73% of signs right where 80% were needed", "least_change_taken_as_resolved": "0.8 J/m²"}}, "failed": {"a work of adhesion's change between two substrates": "an error in a change of 0.68 J/m², against a bar of 0.45 and 0.60 for predicting no change"}}, "caution": "Some of these results are doubtful; see the notes after them.", "work_of_adhesion_J_per_m2": 0.53, "work_to_part_J_per_m2": 0.55, "work_to_part_before_sides_relax_J_per_m2": 0.85, "work_to_part_by_PET_MAD_J_per_m2": 0.78, "given_back_as_sides_relax_J_per_m2": {"film": 0.15, "ceramic": 0.15}, "contact_angle_degrees": 0, "metal_surface_energy_J_per_m2": 0.26, "ceramic_surface_energy_mean_of_both_faces_J_per_m2": 1.05, "first_layer_above_highest_ceramic_atom_angstrom": 1.74, "first_layer_to_nearest_ceramic_atom": {"Na–F": {"least_angstrom": 2.17, "mean_angstrom": 2.42, "film_atoms": 7, "film_atoms_near_the_least": 6, "near_means_within_angstrom": 0.35}, "Na–Y": {"least_angstrom": 3.42, "mean_angstrom": 3.61, "film_atoms": 7, "film_atoms_near_the_least": 6, "near_means_within_angstrom": 0.35}}, "in_the_top_angstrom_of_a_cell_of_the_bare_face": "3 F and 1 Y", "area_angstrom2": 87.0, "film_principal_strains": [0.0499, -0.0546], "angle_as_laid_between_film_shortest_in_plane_bond_and_face_shortest_repeat_degrees": 15.0, "k_mesh": [4, 2, 1], "electron_barrier_with_HSE06_edges_eV": 2.27, "ceramic_HSE06_gap_on_its_mesh_eV": 10.32, "barrier_range_over_the_middle_atoms_eV": 0.99, "barrier_definition": "The bulk's HSE06 conduction edge, lined up on the electrostatic potential at the slab's middle atoms, less the slab's r²SCAN+rVV10 Fermi level. The range is the span of those atoms' line-ups. That span is between single sites of a thin, relaxed slab, and isn't the mean's error. In 173 test designs the innermost atoms alone moved the mean by at most about 0.25 eV.", "bulk_HSE06_and_r2SCAN_edges_seconds_on_16_CPUs": 31, "crystals": ["YF₃ is indexed in Pnma, with a = 6.364 Å, b = 6.838 Å, c = 4.347 Å, as DFT relaxed it. It started from the Crystallography Open Database's entry 4124705, which PET-MAD relaxed first."], "structure_relaxed_by_PET_MAD": {"cell_angstrom": [[0.0, 6.838, 0.0], [-12.729, 0.0, 0.0], [0.0, 0.0, 30.114]], "elements": ["F", "F", "F", "F", "F", "F", "Y", "Y", "Y", "Y", "F", "F", "F", "F", "F", "F", "F", "F", "F", "F", "F", "F", "Y", "Y", "Y", "Y", "F", "F", "F", "F", "F", "F", "F", "F", "F", "F", "F", "F", "Y", "Y", "Y", "Y", "F", "F", "F", "F", "F", "F", "F", "F", "F", "F", "F", "F", "Y", "Y", "Y", "Y", "F", "F", "F", "F", "F", "F", "Na", "Na", "Na", "Na", "Na", "Na", "Na", "Na", "Na", "Na", "Na", "Na", "Na", "Na", "Na", "Na", "Na", "Na", "Na", "Na", "Na", "Na", "Na", "Na", "Na", "Na", "Na", "Na"], "positions_angstrom": [[-3.843, 3.184, 5.501], [-10.208, 3.184, 5.501], [-3.842, 0.232, 5.5], [-10.207, 0.232, 5.5], [-6.093, 5.128, 6.167], [-12.457, 5.128, 6.167], [-2.383, 1.709, 6.3], [-8.748, 1.709, 6.3], [-3.988, 5.128, 6.665], [-10.352, 5.128, 6.665], [-0.283, 1.709, 6.825], [-6.647, 1.709, 6.825], [-2.026, 3.858, 6.897], [-8.39, 3.858, 6.897], [-2.026, 6.398, 6.897], [-8.39, 6.398, 6.897], [-5.208, 3.779, 8.04], [-11.573, 3.779, 8.04], [-5.208, 6.478, 8.039], [-11.573, 6.478, 8.039], [-3.347, 1.71, 8.199], [-9.711, 1.71, 8.199], [-0.738, 5.129, 8.245], [-7.102, 5.129, 8.245], [-5.532, 1.71, 8.853], [-11.897, 1.71, 8.853], [-3.043, 5.129, 8.955], [-9.408, 5.129, 8.955], [-1.056, 2.987, 9.094], [-7.421, 2.987, 9.094], [-1.056, 0.432, 9.094], [-7.421, 0.432, 9.094], [-4.203, 2.977, 10.285], [-10.578, 2.97, 10.302], [-4.222, 0.447, 10.317], [-10.583, 0.449, 10.318], [-6.147, 5.14, 10.468], [-12.509, 5.158, 10.481], [-2.337, 1.711, 10.507], [-8.69, 1.702, 10.518], [-3.923, 5.119, 10.98], [-10.285, 5.127, 10.962], [-0.151, 1.691, 11.146], [-6.518, 1.698, 11.161], [-2.05, 3.836, 11.42], [-8.428, 3.823, 11.422], [-2.078, 6.437, 11.428], [-8.457, 6.412, 11.453], [-5.06, 3.846, 12.537], [-11.376, 3.918, 12.562], [-5.014, 6.332, 12.598], [-11.349, 6.373, 12.631], [-3.274, 1.747, 12.632], [-9.617, 1.765, 12.638], [-0.673, 5.177, 12.68], [-7.034, 5.104, 12.683], [-5.428, 1.654, 13.06], [-11.772, 1.737, 13.021], [-2.56, 5.078, 13.748], [-8.852, 4.96, 13.864], [-0.6, 3.154, 13.772], [-6.947, 3.09, 13.892], [-0.641, 0.333, 13.815], [-7.05, 0.264, 13.769], [-13.041, 7.75, 16.11], [-10.291, 5.931, 15.172], [-9.024, 9.643, 14.71], [-16.183, 6.277, 15.394], [-15.383, 2.966, 14.507], [-19.816, 6.8, 16.027], [-18.54, 10.224, 16.132], [-12.062, 10.624, 18.057], [-10.324, 7.603, 18.526], [-8.579, 4.564, 18.595], [-15.763, 9.375, 18.397], [-14.142, 6.335, 18.912], [-19.508, 8.486, 18.992], [-17.672, 5.533, 18.805], [-13.127, 8.411, 21.637], [-11.309, 5.48, 21.637], [-9.49, 9.388, 21.637], [-16.764, 7.434, 21.637], [-14.945, 4.504, 21.637], [-20.401, 6.457, 21.637], [-18.582, 10.365, 21.637], [-12.218, 10.365, 24.614], [-10.399, 7.434, 24.614], [-8.581, 4.504, 24.614], [-15.855, 9.388, 24.614], [-14.036, 6.457, 24.614], [-19.491, 8.411, 24.614], [-17.673, 5.48, 24.614]]}, "structure_relaxed_by_DFT": {"cell_angstrom": [[0.0, 6.838, 0.0], [-12.729, 0.0, 0.0], [0.0, 0.0, 30.114]], "elements": ["F", "F", "F", "F", "F", "F", "Y", "Y", "Y", "Y", "F", "F", "F", "F", "F", "F", "F", "F", "F", "F", "F", "F", "Y", "Y", "Y", "Y", "F", "F", "F", "F", "F", "F", "F", "F", "F", "F", "F", "F", "Y", "Y", "Y", "Y", "F", "F", "F", "F", "F", "F", "F", "F", "F", "F", "F", "F", "Y", "Y", "Y", "Y", "F", "F", "F", "F", "F", "F", "Na", "Na", "Na", "Na", "Na", "Na", "Na", "Na", "Na", "Na", "Na", "Na", "Na", "Na", "Na", "Na", "Na", "Na", "Na", "Na", "Na", "Na", "Na", "Na", "Na", "Na", "Na", "Na"], "positions_angstrom": [[-3.843, 3.184, 5.501], [-10.208, 3.184, 5.501], [-3.842, 0.232, 5.5], [-10.207, 0.232, 5.5], [-6.093, 5.128, 6.167], [-12.457, 5.128, 6.167], [-2.383, 1.709, 6.3], [-8.748, 1.709, 6.3], [-3.988, 5.128, 6.665], [-10.352, 5.128, 6.665], [-0.283, 1.709, 6.825], [-6.647, 1.709, 6.825], [-2.026, 3.858, 6.897], [-8.39, 3.858, 6.897], [-2.026, 6.398, 6.897], [-8.39, 6.398, 6.897], [-5.208, 3.779, 8.04], [-11.573, 3.779, 8.04], [-5.208, 6.478, 8.039], [-11.573, 6.478, 8.039], [-3.347, 1.71, 8.199], [-9.711, 1.71, 8.199], [-0.738, 5.129, 8.245], [-7.102, 5.129, 8.245], [-5.532, 1.71, 8.853], [-11.897, 1.71, 8.853], [-3.043, 5.129, 8.955], [-9.408, 5.129, 8.955], [-1.056, 2.987, 9.094], [-7.421, 2.987, 9.094], [-1.056, 0.432, 9.094], [-7.421, 0.432, 9.094], [-4.199, 3.0, 10.244], [-10.574, 2.999, 10.257], [-4.194, 0.437, 10.261], [-10.558, 0.439, 10.264], [-6.109, 5.151, 10.392], [-12.483, 5.167, 10.407], [-2.343, 1.729, 10.524], [-8.702, 1.726, 10.528], [-3.901, 5.131, 11.063], [-10.248, 5.136, 11.07], [-0.139, 1.691, 11.107], [-6.496, 1.697, 11.091], [-2.02, 3.862, 11.272], [-8.37, 3.855, 11.242], [-2.046, 6.468, 11.346], [-8.398, 6.464, 11.352], [-5.149, 3.858, 12.473], [-11.513, 3.902, 12.486], [-5.118, 6.392, 12.509], [-11.464, 6.425, 12.531], [-3.365, 1.79, 12.549], [-9.724, 1.808, 12.558], [-0.711, 5.174, 12.631], [-7.078, 5.118, 12.65], [-5.514, 1.694, 13.104], [-11.858, 1.755, 13.103], [-2.79, 5.068, 13.374], [-9.187, 5.005, 13.31], [-0.828, 3.12, 13.544], [-7.225, 3.045, 13.53], [-0.777, 0.317, 13.73], [-7.168, 0.27, 13.714], [-13.076, 7.311, 16.072], [-10.078, 5.964, 15.095], [-9.024, 9.612, 14.802], [-16.236, 6.168, 15.31], [-15.451, 2.984, 14.6], [-19.605, 6.815, 16.057], [-18.486, 10.214, 16.381], [-12.084, 10.58, 17.276], [-10.329, 7.676, 18.375], [-8.592, 4.589, 18.52], [-15.664, 9.259, 18.412], [-14.026, 6.141, 18.934], [-19.558, 8.443, 19.029], [-17.544, 5.558, 18.799], [-13.12, 8.414, 21.558], [-11.302, 5.483, 21.558], [-9.484, 9.391, 21.558], [-16.757, 7.437, 21.558], [-14.939, 4.506, 21.558], [-20.394, 6.46, 21.558], [-18.576, 10.368, 21.558], [-12.211, 10.368, 24.535], [-10.393, 7.437, 24.535], [-8.574, 4.506, 24.535], [-15.848, 9.391, 24.535], [-14.03, 6.46, 24.535], [-19.485, 8.414, 24.535], [-17.666, 5.483, 24.535]]}, "work_of_adhesion_is_capped": "The calculated work to part is larger than the metal's own work of cohesion, so the work of adhesion is the latter. The work to part is the interface's, and a margin of under about 0.1 J/m² doesn't settle which would break first.", "notes_on_the_results": {"warnings": ["The first layer's atoms have moved sideways against one another by 0.9 Å in rms, so that layer has turned or rearranged under the rest of the film, and the results are for that structure. In PET-MAD this placing takes 0.78 J/m² to part, against a median of 0.78 for all 16."]}, "run_times": ["search of a film's placings with PET-MAD (92 atoms): 75 s on 16 vCPUs (AMD EPYC).", "r²SCAN+rVV10 relaxation of a slab, 5 runs (28 to 92 atoms): 28 to 542 s each on 16 vCPUs (AMD EPYC, Intel Xeon).", "r²SCAN+rVV10 levels of a slab (92 atoms): 44 s on 16 vCPUs (AMD EPYC)."]}